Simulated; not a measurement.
{"formula": "TlCl", "space_group": "Fm-3m", "property": "refractive index and optical absorption", "method": {"name": "r²SCAN+rVV10 by independent particles, moved to HSE06's gap, without excitons, local fields, phonons or spin–orbit coupling", "program": "dft", "known_error": "In our tests on 54 crystals with direct gaps over 1.2 eV, it missed the refractive index measured below the gap by 3% on average, while Abbe numbers were about a quarter too high, and absorption near the edge was often only half the measured."}, "notes": ["The onsets share the error of HSE06's gap. In our tests on ten halides of Tl or Pb, HSE06 without spin–orbit coupling missed the measured gap by 0.3 eV on average, either way.", "In our tests on five halides of Tl or Pb, HSE06's gap with the coupling was 0.4 to 1.0 eV narrower than the measured one.", "The remaining notes are on the crystal's structure and ground state.", "A real form can lie above another if it is made at high pressure or temperature. DFT can also misrank two forms, as r²SCAN puts rutile above anatase, and hcp Co above bcc.", "Without spin–orbit coupling, the gap in r²SCAN+rVV10 of a halide of Tl or Pb is typically about 10% too narrow.", "With spin–orbit coupling a gap in r²SCAN+rVV10 is usually too narrow, so it needn't be nearer the real one than the gap without."], "caution": "Some of these results are doubtful; see the notes after them.", "values": {"refractive_index_at_long_wavelengths": 2.09, "electronic_permittivity": 4.37, "refractive_index_at_589_nm": 2.19, "abbe_number": 14, "onset_of_direct_absorption_at_1_per_μm_eV": 3.04, "onset_above_band_gap_eV": 0.02, "onset_of_direct_absorption_at_10_per_μm_eV": 4.04, "direct_absorption_at_589_nm_per_μm": 0, "efficiency_of_an_ideal_solar_cell_0.5_μm_thick_by_direct_absorption_percent": 4.0}, "measured": ["Measured on TlCl (Pm-3m): electronic permittivity 5.1 (square of refractive index).", "Measured on TlCl (CsCl type, Pm-3m): electronic permittivity 5.1 (infrared reflectivity oscillator fit).", "Measured on TlCl (cubic, Pm-3m): refractive index 2.247 (at 589 nm).", "Measured on TlCl (Pm-3m): refractive index 2.193 (single crystal).", "Measured on TlCl (Pm-3m): refractive index 2.247 (at 589 nm)."], "structure": {"cell": {"a": 6.363}, "sites": [["Tl", "4a", 0, 0, 0], ["Cl", "4b", 0.5, 0.5, 0.5]], "relaxed_in": "r²SCAN+rVV10", "starting_structure": "a calculated one from the Materials Project"}, "ground_state": {"method": "r²SCAN+rVV10", "program": "dft", "energy_above_hull_meV_per_atom": 39, "magnetic_order": "none"}, "notes_on_the_results": {"notes": ["Every transition is moved up by 0.51 eV, which makes the least direct gap 3.02 eV, as in HSE06. That is also its band gap.", "The transition across r²SCAN+rVV10's least direct gap, at L, is allowed: its Kane energy 2|p|²/m is 1.65 eV, as a mean over polarisations.", "Up to 10 eV, the mean ε₂, smoothed by 0.1 eV, has peaks of 8.9 at 6.4 eV and 4.8 at 7.9 eV.", "Sunlight (AM1.5G) offers 1.8 mA/cm² above the band gap of 3.02 eV, of which a film 500 nm thick on a mirror, with no reflection at its front, absorbs 1.6. With only the radiative loss of a perfect absorber with that gap, a film's efficiency would be 4.0%.", "Spin–orbit coupling, which is left out, narrows the least direct gap by 0.21 eV, and may move the onsets by as much.", "The remaining notes are on the crystal's structure and ground state.", "The crystal lies 39 meV per atom above another structure of this formula, a measured one (COD 9008794) in space group Pm-3m."]}, "run_times": {"this_property": ["HSE06 single point with band energies (2 atoms, 5×5×5 k-mesh, bands at 1 k-point): 5 s on 16 vCPUs (AMD EPYC).", "r²SCAN+rVV10 single point with independent-particle optics (2 atoms, 7×7×7 k-mesh, 22 bands, k·p interpolation between the k-points): 9 s on 4 vCPUs (AMD EPYC).", "r²SCAN+rVV10 single point with independent-particle optics (2 atoms, 7×7×7 k-mesh, 1 k-point for the optics, 6 empty bands): 5 s on 4 vCPUs (AMD EPYC).", "Together these used 2.3 vCPU-minutes."]}}